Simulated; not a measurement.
{"formula": "Sn4TeSeS2", "space_group": "P2/m", "property": "relaxed structure and formation energy", "method": {"name": "r²SCAN+rVV10", "program": "our DFT code", "known_error": "On compounds with a large volume per atom in our tests, it missed measured formation enthalpies by 0.06 eV per atom and volumes by 1.7% on average. Its competing phases and elements may have used one too. Put on one zero, their energies agreed within 0.13 meV per atom in nine of ten, but about one magnetic run in fifty ended in another state."}, "notes": ["A learned potential took the relaxation's first steps, and DFT finished it. No distortion of lower symmetry was looked for, except any that an order of spins or orbitals brings, so the crystal may be unstable against one.", "The values with spin–orbit coupling rest on a further run, with no atom moved. All the others leave it out. In our tests on six compounds, our DFT code and VASP differed by 0.01 eV per atom on average in the coupling's effect on the formation energy.", "The hull is built from a list of measured and predicted phases of these elements, in the same method. Most of those were relaxed by a learned potential and then loosely by DFT, which in a few left the potential's cell as it was.", "The states at the Fermi level are averaged over about 0.1 eV.", "A label such as Sn1 counts that element's sites, in the structure's order.", "Our list of phases has no other structure of this formula, so none was compared."], "values": {"formation_energy_eV_per_atom": -0.372, "energy_above_hull_meV_per_atom": 79, "cohesive_energy_eV_per_atom": 3.52, "band_gap_eV": 0.0, "states_at_fermi_level_per_eV_per_atom": 0.02, "unenhanced_sommerfeld_coefficient_mJ_per_K2_per_mol_of_atoms": 0.05, "density_g_per_cm3": 5.82, "volume_Å3_per_atom": 26.61, "magnetic_order": "none", "formation_energy_with_spin_orbit_eV_per_atom": -0.361, "band_gap_with_spin_orbit_eV": 0.0, "states_at_fermi_level_with_spin_orbit_per_eV_per_atom": 0.02, "dimensions_of_bonding": 3, "is_polar": false, "nearest_neighbours_Å": {"Sn–S": 2.88, "Sn–Se": 3.03, "Sn–Te": 3.09}, "neighbours": {"Sn1": "3 S (1 at 2.89 and 2 at 2.95 Å), 2 Se at 3.03 Å and 1 Te at 3.09 Å [SnS₃Se₂Te octahedron]", "Sn2": "3 S (2 at 2.88 and 1 at 2.95 Å), 1 Se at 3.03 Å and 2 Te at 3.09 Å [SnS₃SeTe₂ octahedron, angles 86 to 94°]", "Te": "6 Sn at 3.09 Å", "Se": "6 Sn at 3.03 Å", "S1": "6 Sn at 2.95 Å", "S2": "6 Sn (4 at 2.88 and 2 at 2.89 Å)"}, "shortest_distances_of_other_pairs_Å": {"Sn–Sn": 3.92}, "lowest_mixture_of_other_formulas": [{"formula": "SnS", "space_group": "Pnma", "share_of_atoms": 0.5, "formation_energy_eV_per_atom": -0.522, "structure_is_from": "the Materials Project"}, {"formula": "SnSe", "space_group": "Pnma", "share_of_atoms": 0.25, "formation_energy_eV_per_atom": -0.478, "structure_is_from": "the Materials Project"}, {"formula": "SnTe", "space_group": "Fm-3m", "share_of_atoms": 0.25, "formation_energy_eV_per_atom": -0.283, "structure_is_from": "the Materials Project"}], "energy_above_that_mixture_meV_per_atom": 79}, "structure": {"cell": {"a": 7.295, "b": 4.231, "c": 7.322, "beta": 109.61}, "sites": [["Sn", "2m", 0.2652, 0, 0.7481], ["Sn", "2n", 0.2713, 0.5, 0.264], ["Te", "1a", 0, 0, 0], ["Se", "1f", 0, 0.5, 0.5], ["S", "1e", 0.5, 0.5, 0], ["S", "1g", 0.5, 0, 0.5]], "relaxed_in": "r²SCAN+rVV10", "before_relaxation": {"source": "a calculated one from the Alexandria database", "space_group": "P2/m", "cell": {"a": 7.38, "b": 4.268, "c": 7.399, "beta": 109.52}, "sites": [["Sn", "2m", 0.2655, 0, 0.7487], ["Sn", "2n", 0.2715, 0.5, 0.2646], ["Te", "1a", 0, 0, 0], ["Se", "1f", 0, 0.5, 0.5], ["S", "1e", 0.5, 0.5, 0], ["S", "1g", 0.5, 0, 0.5]]}}, "notes_on_the_results": {"notes": ["Through its 1 Te, 2 Se and 3 S, Sn1 shares edges with 12 Sn, and corners with 6 Sn (Sn–S/Se/Te–Sn 180°). Through its 2 Te, 1 Se and 3 S, Sn2 shares edges with 12 Sn, and corners with 6 Sn (Sn–S/Se/Te–Sn 180°).", "The formation energy is relative to grey Sn, trigonal Te, trigonal Se and orthorhombic S₈.", "No moments survive from a start with parallel spins.", "It has no gap, as the valence and conduction bands overlap, by at least 0.35 eV.", "With spin–orbit coupling it has no gap, as the valence and conduction bands overlap by at least 0.20 eV. Without it there is none, as they overlap by at least 0.35 eV. The two overlaps come from different k-points, so a change in them needn't all be the coupling's."]}, "run_times": {"relaxation_and_ground_state": ["The learned potential PET-MAD, first guess at the structure, which DFT may not use (8 atoms): 12 s on 4 vCPUs (AMD EPYC).", "Our DFT code, r²SCAN+rVV10 single point, 2 runs (8 atoms): 11 s (144 k-points, light settings) and 15 s (48 k-points, spin-polarised) on 4 vCPUs (AMD EPYC).", "Our DFT code, r²SCAN+rVV10 single point (8 atoms, 144 k-points, spin-polarised, light settings): 8 s on 16 vCPUs (AMD EPYC).", "Our DFT code, r²SCAN+rVV10 relaxation, 2 runs (8 atoms): 19 s (420 k-points, 4 steps) and 40 s (168 k-points, 6 steps) on 16 vCPUs (AMD EPYC).", "Our DFT code, r²SCAN+rVV10 single point with band energies, 4 runs (8 atoms, 224 k-points): from 7 s (bands at 24 k-points) to 32 s (bands at 951 k-points) on 16 vCPUs (AMD EPYC), summing to 60 s.", "Our DFT code, r²SCAN+rVV10 single point with density of states (8 atoms, 96 k-points, 768-point k-mesh for the density of states): 53 s on 16 vCPUs (AMD EPYC).", "Our DFT code, r²SCAN+rVV10+SOC single point with density of states (8 atoms, 96 k-points, 768-point k-mesh for the density of states): 2.1 min on 16 vCPUs (AMD EPYC).", "Our DFT code, r²SCAN+rVV10+SOC single point with band energies (8 atoms, 96 k-points, bands at 16 k-points): 17 s on 16 vCPUs (AMD EPYC).", "Together these used 89 vCPU-minutes."]}}